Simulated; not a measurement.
{"formula": "Sn3N4", "space_group": "Fd-3m", "property": "the volume at which its energy is least, and the bulk modulus", "method": {"name": "AFQMC on the volume, starting from the crystal as relaxed in r²SCAN", "program": "Our DFT code; VASP 6.6.1", "by_quantity": ["bulk modulus: AFQMC, under hydrostatic pressure; in a supercell of 14 atoms, carried to the infinite crystal by the RPA", "volume: AFQMC; in a supercell of 14 atoms, carried to the infinite crystal by the RPA"], "in_general": "Auxiliary-field quantum Monte Carlo (AFQMC), without a constraint, in a supercell of up to 168 electrons, carried to the infinite crystal by Hartree–Fock and the random-phase approximation (RPA). It takes three volumes, without vibrations. For twelve simple crystals its volumes lay 0.9% above the measurements in Goldzak et al. (2022) on average, and r²SCAN's 1.2%. Its bulk moduli missed by 2% (at most 8%), and r²SCAN's by 3%. Our DFT code does the random walk, with harder atomic datasets than a ground state's, at their own cutoff. VASP gives Hartree–Fock and the RPA. Our own scripts choose the supercells, extrapolate in the basis and the k-mesh, and add the parts.", "caveats": ["Our DFT code calculated the energy by auxiliary-field quantum Monte Carlo (AFQMC) at 11.92, 13.18 and 14.56 Å³ per atom, in a supercell of 14 atoms at one k-point, with a basis made from PBEsol's orbitals. VASP carried it to the infinite crystal by the random-phase approximation (RPA) on Hartree–Fock orbitals. At each volume, r²SCAN relaxed the atoms.", "The errors are judged from the walk's noise, and from our tests on other crystals against measurements and in larger supercells."]}, "notes": ["Our DFT code calculated the energy by auxiliary-field quantum Monte Carlo (AFQMC) at 11.92, 13.18 and 14.56 Å³ per atom, in a supercell of 14 atoms at one k-point, with a basis made from PBEsol's orbitals. VASP carried it to the infinite crystal by the random-phase approximation (RPA) on Hartree–Fock orbitals. At each volume, r²SCAN relaxed the atoms.", "The errors are judged from the walk's noise, and from our tests on other crystals against measurements and in larger supercells. The curve's shape is r²SCAN's: the volume takes only its slope from AFQMC, and the bulk modulus its curvature too."], "structure": {"origin_choice": 2, "cell": {"a": 9.037}, "sites": [["Sn", "8a", 0.125, 0.125, 0.125], ["Sn", "16d", 0.5, 0.5, 0.5], ["N", "32e", 0.259, 0.259, 0.259]], "relaxed_in": "r²SCAN", "starting_structure": "a calculated one from the Materials Project"}, "values": {"volume_by_AFQMC_in_Å³_per_atom": 13.01, "correction_by_AFQMC_to_the_volume_in_%": -1.3, "bulk_modulus_by_AFQMC_in_GPa": 212}, "notes_on_the_results": {"notes": ["Volume by AFQMC: 13.01 ± 0.14 Å³ per atom, with the atoms at rest, which is 1.3% smaller than r²SCAN's 13.18. That makes a = 8.999 ± 0.032 Å.", "Bulk modulus by AFQMC: 212 ± 15 GPa, at that volume. On the same path r²SCAN gives 186 GPa, at its own volume.", "From the smallest volume to the largest, AFQMC's energy changes by 24 meV per atom, and r²SCAN's by −15. Of AFQMC's, Hartree–Fock gives 91, the RPA's correlation 27 and the walk −94.", "Found in the same way, and set against r²SCAN's, the volume with Hartree–Fock alone is about 3% smaller, and with the RPA on Hartree–Fock orbitals it is about 4% smaller."], "on_the_method": {"uncertainty_of_the_calculation": {"bulk modulus": "15 GPa", "volume": "0.14 Å³ per atom"}}}, "run_times": {"this_calculation": ["Our DFT code, PBEsol ground state (14 atoms, 3×3×3 k-mesh): 3 s on 4 vCPUs (AMD EPYC).", "Our DFT code, r²SCAN relaxation in a fixed cell, 3 runs (14 atoms, 6×6×6 k-mesh): from 7 s to 22 s (both of those: 3 steps) on 4 vCPUs, summing to 47 s.", "Our DFT code, free-projection AFQMC energy with its PBEsol orbitals, 3 runs (14 atoms, 1 k-point, 64 correlated electrons, 208 orbitals): from 5.6 min (statistical error of 0.8 meV per atom) to 6.9 min (statistical error of 0.5 meV per atom) on 32 vCPUs (AMD EPYC), summing to 19 min."]}}